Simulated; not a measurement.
{"material": "amorphous Ca₂Ga₂O₅ on 4H-SiC", "family": "amorphous insulators on GaN and silicon carbide", "design": {"channel": "4H-SiC", "host": "Ca", "guest": "Ga", "share": 0.5, "nitrogen": 0}, "what": "one periodic stack of amorphous Ca₂Ga₂O₅ and 4H-SiC(0001), with two interfaces", "formula": "Ca24Ga24C120H24O72Si120", "method": "Quenched from the melt with the learned potential PET-MAD, and partly relaxed in r²SCAN with the channel's inner planes held. The barriers use this stack's line-up, HSE06 edges for the channel, and dielectric-dependent PBE0 edges for the vibrating glass. The channel is two mirrored halves, whose backs are capped with hydrogen and face each other across a gap.", "check_against_measurements": {"summary": "Barriers for holes were compared with 18 photoemission values from three groups, mostly of simple oxides on GaN. A change of insulator within one group's values was 0.63 eV off, against 1.03 eV for predicting no change, but among the metal oxides alone it was hardly better than predicting no change. Barriers for electrons failed the same check (1.6 eV off, no better than no change), and oxynitrides, the interface's own dipole and the other properties are unchecked.", "properties": {"barrier for holes": {"bar": "missed, with an error in a change of 0.63 eV, where 0.5 was allowed and predicting no change gives 1.03", "least_change_taken_as_resolved": "0.65 eV"}}, "failed": {"barrier for electrons": "an error in a change of 1.63 eV, against a bar of 0.50 and 1.60 for predicting no change"}}, "known_limit": "Against 12 measured cases on GaN and SiC, ten of this method's conduction edges were within about 0.8 eV, as often high as low. MgO's was about 3 eV too low, and that of an oxide of Al and Ti 1.5 eV too high. So a change in the barrier for electrons between insulators was no better than predicting none.", "caveats": ["By our own rule, a cell is partly crystallised if its cations' strongest Bragg peak is over half a perfect crystal's. Glassy ones have 0.15 to 0.4 of it, and some lie between.", "The hybrid's gaps of these glasses can miss those of real films by about 2 eV either way. Silica's is 9.9 eV against a measured 8.9 (Afanas'ev and Stesmans, 2000), and MgO's barriers on GaN are 2.3 eV for holes and 0.1 for electrons, against a measured 1.2 and 2.8 (Supardan and colleagues, 2019)."], "quench_ps": 13.8, "partly_crystallised": false, "strongest_bragg_peak_of_the_cations": 0.201, "barriers_ev": {"electrons": -1.439, "holes": 3.621}, "r2scan_gap_at_one_k_point_ev": 0.942, "largest_force_left_ev_angstrom": 0.05, "structure_from_learned_potential": {"lattice_angstrom": [[9.228, 5.328, 0.0], [-9.228, 5.328, 0.0], [0.0, 0.0, 47.629]], "sites_fractional": [["Si", 0.9981, 0.4993, 0.5765], ["Si", 0.1715, 0.838, 0.5765], ["Si", 0.0022, 0.0061, 0.5768], ["Si", 0.1702, 0.337, 0.5738], ["Si", 0.3347, 0.6691, 0.5742], ["Si", 0.3342, 0.1656, 0.5768], ["Si", 0.4965, 0.498, 0.5747], ["Si", 0.668, 0.8349, 0.5762], ["Si", 0.5052, 0.0013, 0.5748], ["Si", 0.6638, 0.3363, 0.5758], ["Si", 0.84, 0.6699, 0.5759], ["Si", 0.8368, 0.1708, 0.5775], ["C", 0.1664, 0.6685, 0.563], ["C", 0.3372, 0.0013, 0.5625], ["C", 0.1693, 0.1682, 0.5624], ["C", 0.335, 0.5041, 0.5609], ["C", 0.5024, 0.8343, 0.5618], ["C", 0.4968, 0.3326, 0.562], ["C", 0.6685, 0.6671, 0.5632], ["C", 0.8339, 0.0021, 0.5631], ["C", 0.6696, 0.1695, 0.5628], ["C", 0.8342, 0.5014, 0.5622], ["C", 0.0052, 0.839, 0.5629], ["C", 0.0013, 0.3352, 0.5622], ["Si", 0.166, 0.6669, 0.523], ["Si", 0.3338, 0.0003, 0.5228], ["Si", 0.1671, 0.1664, 0.5229], ["Si", 0.3336, 0.5007, 0.522], ["Si", 0.5006, 0.8336, 0.5224], ["Si", 0.499, 0.3328, 0.5227], ["Si", 0.6672, 0.6668, 0.5231], ["Si", 0.8335, 0.0006, 0.5233], ["Si", 0.6675, 0.1673, 0.5231], ["Si", 0.8335, 0.5002, 0.5229], ["Si", 0.0011, 0.8346, 0.5231], ["Si", 0.9995, 0.3334, 0.5229], ["C", 0.1667, 0.5, 0.5094], ["C", 0.3333, 0.8333, 0.5094], ["C", 0.1667, 1.0, 0.5094], ["C", 0.3333, 0.3333, 0.5094], ["C", 0.5, 0.6667, 0.5094], ["C", 0.5, 0.1667, 0.5094], ["C", 0.6667, 0.5, 0.5094], ["C", 0.8333, 0.8333, 0.5094], ["C", 0.6667, 1.0, 0.5094], ["C", 0.8333, 0.3333, 0.5094], ["C", 0.0, 0.6667, 0.5094], ["C", 0.0, 0.1667, 0.5094], ["Si", 0.1667, 0.5, 0.4696], ["Si", 0.3333, 0.8333, 0.4696], ["Si", 0.1667, 1.0, 0.4696], ["Si", 0.3333, 0.3333, 0.4696], ["Si", 0.5, 0.6667, 0.4696], ["Si", 0.5, 0.1667, 0.4696], ["Si", 0.6667, 0.5, 0.4696], ["Si", 0.8333, 0.8333, 0.4696], ["Si", 0.6667, 1.0, 0.4696], ["Si", 0.8333, 0.3333, 0.4696], ["Si", 0.0, 0.6667, 0.4696], ["Si", 0.0, 0.1667, 0.4696], ["C", 0.1667, 0.6667, 0.4564], ["C", 0.3333, 0.0, 0.4564], ["C", 0.1667, 0.1667, 0.4564], ["C", 0.3333, 0.5, 0.4564], ["C", 0.5, 0.8333, 0.4564], ["C", 0.5, 0.3333, 0.4564], ["C", 0.6667, 0.6667, 0.4564], ["C", 0.8333, 0.0, 0.4564], ["C", 0.6667, 0.1667, 0.4564], ["C", 0.8333, 0.5, 0.4564], ["C", 0.0, 0.8333, 0.4564], ["C", 0.0, 0.3333, 0.4564], ["Si", 0.1667, 0.6667, 0.4168], ["Si", 0.3333, 0.0, 0.4168], ["Si", 0.1667, 0.1667, 0.4168], ["Si", 0.3333, 0.5, 0.4168], ["Si", 0.5, 0.8333, 0.4168], ["Si", 0.5, 0.3333, 0.4168], ["Si", 0.6667, 0.6667, 0.4168], ["Si", 0.8333, 0.0, 0.4168], ["Si", 0.6667, 0.1667, 0.4168], ["Si", 0.8333, 0.5, 0.4168], ["Si", 0.0, 0.8333, 0.4168], ["Si", 0.0, 0.3333, 0.4168], ["C", 1.0, 0.5, 0.4037], ["C", 0.1667, 0.8333, 0.4037], ["C", 0.0, 0.0, 0.4037], ["C", 0.1667, 0.3333, 0.4037], ["C", 0.3333, 0.6667, 0.4037], ["C", 0.3333, 0.1667, 0.4037], ["C", 0.5, 0.5, 0.4037], ["C", 0.6667, 0.8333, 0.4037], ["C", 0.5, 1.0, 0.4037], ["C", 0.6667, 0.3333, 0.4037], ["C", 0.8333, 0.6667, 0.4037], ["C", 0.8333, 0.1667, 0.4037], ["Si", 1.0, 0.5, 0.3639], ["Si", 0.1667, 0.8333, 0.3639], ["Si", 0.0, 0.0, 0.3639], ["Si", 0.1667, 0.3333, 0.3639], ["Si", 0.3333, 0.6667, 0.3639], ["Si", 0.3333, 0.1667, 0.3639], ["Si", 0.5, 0.5, 0.3639], ["Si", 0.6667, 0.8333, 0.3639], ["Si", 0.5, 1.0, 0.3639], ["Si", 0.6667, 0.3333, 0.3639], ["Si", 0.8333, 0.6667, 0.3639], ["Si", 0.8333, 0.1667, 0.3639], ["C", 0.1667, 0.6667, 0.3507], ["C", 0.3333, 0.0, 0.3507], ["C", 0.1667, 0.1667, 0.3507], ["C", 0.3333, 0.5, 0.3507], ["C", 0.5, 0.8333, 0.3507], ["C", 0.5, 0.3333, 0.3507], ["C", 0.6667, 0.6667, 0.3507], ["C", 0.8333, 0.0, 0.3507], ["C", 0.6667, 0.1667, 0.3507], ["C", 0.8333, 0.5, 0.3507], ["C", 0.0, 0.8333, 0.3507], ["C", 0.0, 0.3333, 0.3507], ["H", 0.1667, 0.6667, 0.3282], ["H", 0.3333, 0.0, 0.3282], ["H", 0.1667, 0.1667, 0.3282], ["H", 0.3333, 0.5, 0.3282], ["H", 0.5, 0.8333, 0.3282], ["H", 0.5, 0.3333, 0.3282], ["H", 0.6667, 0.6667, 0.3282], ["H", 0.8333, 0.0, 0.3282], ["H", 0.6667, 0.1667, 0.3282], ["H", 0.8333, 0.5, 0.3282], ["H", 0.0, 0.8333, 0.3282], ["H", 0.0, 0.3333, 0.3282], ["Si", 0.9983, 0.4996, 0.9993], ["Si", 0.1675, 0.8375, 0.0012], ["Si", 0.9998, 0.0018, 0.9995], ["Si", 0.1594, 0.3276, 0.9994], ["Si", 0.3321, 0.6681, 0.9989], ["Si", 0.3343, 0.1694, 0.0015], ["Si", 0.5006, 0.5019, 0.998], ["Si", 0.6643, 0.8325, 0.9994], ["Si", 0.4982, 0.0022, 0.0001], ["Si", 0.6687, 0.3349, 0.9985], ["Si", 0.8353, 0.67, 0.9993], ["Si", 0.8287, 0.1666, 0.9999], ["C", 0.1663, 0.6679, 0.0125], ["C", 0.3337, 0.0024, 0.0141], ["C", 0.1651, 0.1662, 0.0137], ["C", 0.3303, 0.4987, 0.0113], ["C", 0.4985, 0.8335, 0.013], ["C", 0.5021, 0.3365, 0.0125], ["C", 0.6661, 0.6675, 0.0126], ["C", 0.8322, 0.9999, 0.0122], ["C", 0.6648, 0.1678, 0.0132], ["C", 0.8331, 0.5016, 0.0128], ["C", 0.0001, 0.8365, 0.0135], ["C", 0.9967, 0.3325, 0.0133], ["Si", 0.1666, 0.6666, 0.0525], ["Si", 0.3336, 0.0004, 0.0533], ["Si", 0.1661, 0.1664, 0.053], ["Si", 0.3329, 0.4998, 0.052], ["Si", 0.4997, 0.8331, 0.0526], ["Si", 0.501, 0.3344, 0.0524], ["Si", 0.6664, 0.6666, 0.0523], ["Si", 0.8332, 0.9998, 0.0524], ["Si", 0.6665, 0.1672, 0.0527], ["Si", 0.8331, 0.5, 0.0524], ["Si", 0.9998, 0.8341, 0.0529], ["Si", 0.9993, 0.3333, 0.0527], ["C", 0.1667, 0.5, 0.066], ["C", 0.3333, 0.8333, 0.066], ["C", 0.1667, 1.0, 0.066], ["C", 0.3333, 0.3333, 0.066], ["C", 0.5, 0.6667, 0.066], ["C", 0.5, 0.1667, 0.066], ["C", 0.6667, 0.5, 0.066], ["C", 0.8333, 0.8333, 0.066], ["C", 0.6667, 1.0, 0.066], ["C", 0.8333, 0.3333, 0.066], ["C", 0.0, 0.6667, 0.066], ["C", 0.0, 0.1667, 0.066], ["Si", 0.1667, 0.5, 0.1057], ["Si", 0.3333, 0.8333, 0.1057], ["Si", 0.1667, 1.0, 0.1057], ["Si", 0.3333, 0.3333, 0.1057], ["Si", 0.5, 0.6667, 0.1057], ["Si", 0.5, 0.1667, 0.1057], ["Si", 0.6667, 0.5, 0.1057], ["Si", 0.8333, 0.8333, 0.1057], ["Si", 0.6667, 1.0, 0.1057], ["Si", 0.8333, 0.3333, 0.1057], ["Si", 0.0, 0.6667, 0.1057], ["Si", 0.0, 0.1667, 0.1057], ["C", 0.1667, 0.6667, 0.119], ["C", 0.3333, 0.0, 0.119], ["C", 0.1667, 0.1667, 0.119], ["C", 0.3333, 0.5, 0.119], ["C", 0.5, 0.8333, 0.119], ["C", 0.5, 0.3333, 0.119], ["C", 0.6667, 0.6667, 0.119], ["C", 0.8333, 0.0, 0.119], ["C", 0.6667, 0.1667, 0.119], ["C", 0.8333, 0.5, 0.119], ["C", 0.0, 0.8333, 0.119], ["C", 0.0, 0.3333, 0.119], ["Si", 0.1667, 0.6667, 0.1586], ["Si", 0.3333, 0.0, 0.1586], ["Si", 0.1667, 0.1667, 0.1586], ["Si", 0.3333, 0.5, 0.1586], ["Si", 0.5, 0.8333, 0.1586], ["Si", 0.5, 0.3333, 0.1586], ["Si", 0.6667, 0.6667, 0.1586], ["Si", 0.8333, 0.0, 0.1586], ["Si", 0.6667, 0.1667, 0.1586], ["Si", 0.8333, 0.5, 0.1586], ["Si", 0.0, 0.8333, 0.1586], ["Si", 0.0, 0.3333, 0.1586], ["C", 1.0, 0.5, 0.1717], ["C", 0.1667, 0.8333, 0.1717], ["C", 0.0, 0.0, 0.1717], ["C", 0.1667, 0.3333, 0.1717], ["C", 0.3333, 0.6667, 0.1717], ["C", 0.3333, 0.1667, 0.1717], ["C", 0.5, 0.5, 0.1717], ["C", 0.6667, 0.8333, 0.1717], ["C", 0.5, 1.0, 0.1717], ["C", 0.6667, 0.3333, 0.1717], ["C", 0.8333, 0.6667, 0.1717], ["C", 0.8333, 0.1667, 0.1717], ["Si", 1.0, 0.5, 0.2115], ["Si", 0.1667, 0.8333, 0.2115], ["Si", 0.0, 0.0, 0.2115], ["Si", 0.1667, 0.3333, 0.2115], ["Si", 0.3333, 0.6667, 0.2115], ["Si", 0.3333, 0.1667, 0.2115], ["Si", 0.5, 0.5, 0.2115], ["Si", 0.6667, 0.8333, 0.2115], ["Si", 0.5, 1.0, 0.2115], ["Si", 0.6667, 0.3333, 0.2115], ["Si", 0.8333, 0.6667, 0.2115], ["Si", 0.8333, 0.1667, 0.2115], ["C", 0.1667, 0.6667, 0.2247], ["C", 0.3333, 0.0, 0.2247], ["C", 0.1667, 0.1667, 0.2247], ["C", 0.3333, 0.5, 0.2247], ["C", 0.5, 0.8333, 0.2247], ["C", 0.5, 0.3333, 0.2247], ["C", 0.6667, 0.6667, 0.2247], ["C", 0.8333, 0.0, 0.2247], ["C", 0.6667, 0.1667, 0.2247], ["C", 0.8333, 0.5, 0.2247], ["C", 0.0, 0.8333, 0.2247], ["C", 0.0, 0.3333, 0.2247], ["H", 0.1667, 0.6667, 0.2472], ["H", 0.3333, 0.0, 0.2472], ["H", 0.1667, 0.1667, 0.2472], ["H", 0.3333, 0.5, 0.2472], ["H", 0.5, 0.8333, 0.2472], ["H", 0.5, 0.3333, 0.2472], ["H", 0.6667, 0.6667, 0.2472], ["H", 0.8333, 0.0, 0.2472], ["H", 0.6667, 0.1667, 0.2472], ["H", 0.8333, 0.5, 0.2472], ["H", 0.0, 0.8333, 0.2472], ["H", 0.0, 0.3333, 0.2472], ["O", 0.8277, 0.5086, 0.9184], ["O", 0.4816, 0.6661, 0.6546], ["O", 0.1282, 0.8359, 0.7415], ["Ga", 0.5753, 0.0651, 0.6866], ["Ca", 0.1851, 0.5723, 0.8482], ["Ga", 0.0253, 0.6461, 0.7272], ["O", 0.6186, 0.9924, 0.8643], ["O", 0.8628, 0.7005, 0.7824], ["Ca", 0.0738, 0.2081, 0.7288], ["O", 0.6962, 0.2578, 0.6983], ["O", 0.1807, 0.6517, 0.7062], ["O", 0.9273, 0.4098, 0.8357], ["Ca", 0.7861, 0.282, 0.7432], ["Ca", 0.2116, 0.4784, 0.9332], ["O", 0.3061, 0.8201, 0.8584], ["O", 0.3388, 0.679, 0.9638], ["O", 0.5049, 0.988, 0.6099], ["Ga", 0.5385, 0.3105, 0.7811], ["Ga", 0.3802, 0.2339, 0.8418], ["O", 0.3308, 0.1665, 0.9671], ["O", 0.3336, 0.601, 0.8885], ["Ga", 0.2912, 0.9285, 0.8281], ["O", 0.4602, 0.013, 0.8067], ["O", 0.6519, 0.8283, 0.9646], ["Ca", 0.6649, 0.6367, 0.6341], ["O", 0.1858, 0.8475, 0.6117], ["O", 0.8802, 0.049, 0.9101], ["Ca", 0.0062, 0.8575, 0.6372], ["Ca", 0.9194, 0.5357, 0.7976], ["Ca", 0.1583, 0.6482, 0.6391], ["O", 0.4774, 0.4918, 0.6091], ["O", 0.0054, 0.0205, 0.6109], ["O", 0.8431, 0.6542, 0.7237], ["Ga", 0.1781, 0.0134, 0.9497], ["O", 0.1381, 0.306, 0.9655], ["O", 0.6723, 0.3316, 0.9642], ["Ca", 0.0044, 0.9003, 0.7081], ["Ga", 0.3751, 0.0237, 0.6302], ["Ca", 0.0165, 0.6766, 0.9384], ["O", 0.5723, 0.5069, 0.8976], ["O", 0.5318, 0.8776, 0.9115], ["O", 0.488, 0.1488, 0.6618], ["Ca", 0.3681, 0.9686, 0.7587], ["Ga", 0.7128, 0.0557, 0.8997], ["Ca", 0.7228, 0.4206, 0.88], ["O", 0.713, 0.9986, 0.7181], ["O", 0.5103, 0.4245, 0.7003], ["O", 0.3313, 0.1476, 0.6112], ["O", 0.561, 0.4972, 0.7671], ["Ga", 0.7009, 0.6189, 0.6953], ["O", 0.7222, 0.5071, 0.6665], ["O", 0.7097, 0.3204, 0.7863], ["O", 0.2801, 0.4129, 0.7341], ["Ga", 0.2731, 0.8402, 0.6901], ["Ga", 0.3322, 0.5066, 0.6287], ["O", 0.2075, 0.5022, 0.8031], ["O", 0.7108, 0.8394, 0.7685], ["Ca", 0.01, 0.2894, 0.8088], ["O", 0.1172, 0.8473, 0.6771], ["O", 0.8481, 0.686, 0.9656], ["O", 0.2729, 0.3156, 0.9113], ["O", 0.6569, 0.8299, 0.6108], ["Ga", 0.8177, 0.3462, 0.9372], ["Ga", 0.39, 0.4598, 0.8859], ["O", 0.8209, 0.1643, 0.9655], ["Ca", 0.1191, 0.1165, 0.8871], ["Ga", 0.522, 0.8418, 0.6349], ["Ga", 0.7851, 0.9636, 0.6844], ["Ca", 0.7986, 0.3332, 0.6357], ["O", 0.9929, 0.4972, 0.6108], ["O", 0.9762, 0.3331, 0.9218], ["O", 0.9834, 0.0913, 0.6871], ["O", 0.0113, 0.0143, 0.9639], ["O", 0.3386, 0.6695, 0.6094], ["Ga", 0.867, 0.0261, 0.7759], ["Ga", 0.4366, 0.3854, 0.7365], ["O", 0.9993, 0.4994, 0.9652], ["Ga", 0.5001, 0.8476, 0.9494], ["O", 0.3651, 0.8622, 0.6548], ["O", 0.4373, 0.2185, 0.7484], ["O", 0.5069, 0.5052, 0.9638], ["Ca", 0.4131, 0.5048, 0.8123], ["O", 0.1528, 0.824, 0.8007], ["O", 0.1862, 0.3493, 0.6077], ["O", 0.6518, 0.34, 0.6091], ["O", 0.8475, 0.1838, 0.6115], ["O", 0.2056, 0.9994, 0.913], ["O", 0.3089, 0.3564, 0.8524], ["O", 0.1699, 0.8526, 0.9669], ["O", 0.1953, 0.4484, 0.658], ["Ca", 0.0338, 0.2048, 0.6389], ["O", 0.9859, 0.5046, 0.7525], ["O", 0.6621, 0.994, 0.6618], ["O", 0.5381, 0.2391, 0.8575], ["O", 0.3988, 0.2865, 0.8052], ["O", 0.2413, 0.0455, 0.8501], ["Ca", 0.4814, 0.3276, 0.936], ["O", 0.8005, 0.7997, 0.6758], ["Ga", 0.5895, 0.8365, 0.7382], ["Ca", 0.2282, 0.5711, 0.759], ["Ca", 0.5705, 0.8719, 0.8066], ["Ga", 0.0428, 0.8562, 0.775], ["O", 0.4914, 0.9957, 0.9659], ["Ca", 0.6805, 0.1824, 0.8295], ["Ga", 0.7247, 0.6715, 0.7559], ["O", 0.4357, 0.7917, 0.7609], ["O", 0.6039, 0.6803, 0.7227], ["Ga", 0.4676, 0.7899, 0.8709], ["O", 0.8118, 0.06, 0.8103], ["O", 0.6738, 0.2031, 0.9094], ["O", 0.9353, 0.2131, 0.7616], ["Ca", 0.3478, 0.5582, 0.6925], ["Ca", 0.4153, 0.032, 0.8879], ["O", 0.4814, 0.6991, 0.8385], ["Ga", 0.5856, 0.3266, 0.6799], ["Ca", 0.6872, 0.6708, 0.9354], ["O", 0.4306, 0.9553, 0.7119], ["O", 0.8548, 0.6824, 0.6098], ["Ga", 0.966, 0.1759, 0.9424], ["O", 0.0205, 0.0072, 0.7605]]}, "structure_after_r2scan": {"lattice_angstrom": [[9.228, 5.328, 0.0], [-9.228, 5.328, 0.0], [0.0, 0.0, 47.629]], "sites_fractional": [["Si", 0.9967, 0.4975, 0.5759], ["Si", 0.1706, 0.8367, 0.5761], ["Si", 0.0006, 0.0041, 0.5766], ["Si", 0.1679, 0.3343, 0.5736], ["Si", 0.3336, 0.6668, 0.5741], ["Si", 0.333, 0.1648, 0.5764], ["Si", 0.4942, 0.4952, 0.5745], ["Si", 0.6662, 0.8319, 0.5764], ["Si", 0.5041, 0.9988, 0.5748], ["Si", 0.6624, 0.3346, 0.5757], ["Si", 0.8379, 0.6673, 0.5758], ["Si", 0.8349, 0.1691, 0.5772], ["C", 0.1658, 0.6672, 0.5632], ["C", 0.3366, 0.0001, 0.5626], ["C", 0.1677, 0.1664, 0.5623], ["C", 0.333, 0.5018, 0.561], ["C", 0.5013, 0.8324, 0.5621], ["C", 0.496, 0.3312, 0.5619], ["C", 0.6669, 0.6649, 0.5635], ["C", 0.8321, 1.0, 0.5635], ["C", 0.6677, 0.1677, 0.563], ["C", 0.8327, 0.4996, 0.5622], ["C", 0.0035, 0.8369, 0.5632], ["C", 0.9997, 0.3332, 0.5621], ["Si", 0.166, 0.6667, 0.5228], ["Si", 0.3339, 0.0002, 0.5227], ["Si", 0.1669, 0.1662, 0.5227], ["Si", 0.3333, 0.5004, 0.5219], ["Si", 0.5006, 0.8333, 0.5224], ["Si", 0.499, 0.3326, 0.5225], ["Si", 0.6669, 0.6663, 0.5231], ["Si", 0.833, 0.0001, 0.5233], ["Si", 0.6672, 0.1669, 0.523], ["Si", 0.8331, 0.4997, 0.5227], ["Si", 0.0009, 0.8342, 0.523], ["Si", 0.9992, 0.3329, 0.5227], ["C", 0.1667, 0.5, 0.5094], ["C", 0.3333, 0.8333, 0.5094], ["C", 0.1667, 1.0, 0.5094], ["C", 0.3333, 0.3333, 0.5094], ["C", 0.5, 0.6667, 0.5094], ["C", 0.5, 0.1667, 0.5094], ["C", 0.6667, 0.5, 0.5094], ["C", 0.8333, 0.8333, 0.5094], ["C", 0.6667, 1.0, 0.5094], ["C", 0.8333, 0.3333, 0.5094], ["C", 0.0, 0.6667, 0.5094], ["C", 0.0, 0.1667, 0.5094], ["Si", 0.1667, 0.5, 0.4696], ["Si", 0.3333, 0.8333, 0.4696], ["Si", 0.1667, 1.0, 0.4696], ["Si", 0.3333, 0.3333, 0.4696], ["Si", 0.5, 0.6667, 0.4696], ["Si", 0.5, 0.1667, 0.4696], ["Si", 0.6667, 0.5, 0.4696], ["Si", 0.8333, 0.8333, 0.4696], ["Si", 0.6667, 1.0, 0.4696], ["Si", 0.8333, 0.3333, 0.4696], ["Si", 0.0, 0.6667, 0.4696], ["Si", 0.0, 0.1667, 0.4696], ["C", 0.1667, 0.6667, 0.4564], ["C", 0.3333, 0.0, 0.4564], ["C", 0.1667, 0.1667, 0.4564], ["C", 0.3333, 0.5, 0.4564], ["C", 0.5, 0.8333, 0.4564], ["C", 0.5, 0.3333, 0.4564], ["C", 0.6667, 0.6667, 0.4564], ["C", 0.8333, 0.0, 0.4564], ["C", 0.6667, 0.1667, 0.4564], ["C", 0.8333, 0.5, 0.4564], ["C", 0.0, 0.8333, 0.4564], ["C", 0.0, 0.3333, 0.4564], ["Si", 0.1667, 0.6667, 0.4168], ["Si", 0.3333, 0.0, 0.4168], ["Si", 0.1667, 0.1667, 0.4168], ["Si", 0.3333, 0.5, 0.4168], ["Si", 0.5, 0.8333, 0.4168], ["Si", 0.5, 0.3333, 0.4168], ["Si", 0.6667, 0.6667, 0.4168], ["Si", 0.8333, 0.0, 0.4168], ["Si", 0.6667, 0.1667, 0.4168], ["Si", 0.8333, 0.5, 0.4168], ["Si", 0.0, 0.8333, 0.4168], ["Si", 0.0, 0.3333, 0.4168], ["C", 1.0, 0.5, 0.4037], ["C", 0.1667, 0.8333, 0.4037], ["C", 0.0, 0.0, 0.4037], ["C", 0.1667, 0.3333, 0.4037], ["C", 0.3333, 0.6667, 0.4037], ["C", 0.3333, 0.1667, 0.4037], ["C", 0.5, 0.5, 0.4037], ["C", 0.6667, 0.8333, 0.4037], ["C", 0.5, 1.0, 0.4037], ["C", 0.6667, 0.3333, 0.4037], ["C", 0.8333, 0.6667, 0.4037], ["C", 0.8333, 0.1667, 0.4037], ["Si", 1.0, 0.5, 0.3639], ["Si", 0.1667, 0.8333, 0.3639], ["Si", 0.0, 0.0, 0.3639], ["Si", 0.1667, 0.3333, 0.3639], ["Si", 0.3333, 0.6667, 0.3639], ["Si", 0.3333, 0.1667, 0.3639], ["Si", 0.5, 0.5, 0.3639], ["Si", 0.6667, 0.8333, 0.3639], ["Si", 0.5, 1.0, 0.3639], ["Si", 0.6667, 0.3333, 0.3639], ["Si", 0.8333, 0.6667, 0.3639], ["Si", 0.8333, 0.1667, 0.3639], ["C", 0.1667, 0.6667, 0.3507], ["C", 0.3333, 0.0, 0.3507], ["C", 0.1667, 0.1667, 0.3507], ["C", 0.3333, 0.5, 0.3507], ["C", 0.5, 0.8333, 0.3507], ["C", 0.5, 0.3333, 0.3507], ["C", 0.6667, 0.6667, 0.3507], ["C", 0.8333, 0.0, 0.3507], ["C", 0.6667, 0.1667, 0.3507], ["C", 0.8333, 0.5, 0.3507], ["C", 0.0, 0.8333, 0.3507], ["C", 0.0, 0.3333, 0.3507], ["H", 0.1667, 0.6667, 0.3282], ["H", 0.3333, 0.0, 0.3282], ["H", 0.1667, 0.1667, 0.3282], ["H", 0.3333, 0.5, 0.3282], ["H", 0.5, 0.8333, 0.3282], ["H", 0.5, 0.3333, 0.3282], ["H", 0.6667, 0.6667, 0.3282], ["H", 0.8333, 0.0, 0.3282], ["H", 0.6667, 0.1667, 0.3282], ["H", 0.8333, 0.5, 0.3282], ["H", 0.0, 0.8333, 0.3282], ["H", 0.0, 0.3333, 0.3282], ["Si", 0.9991, 0.497, 0.9993], ["Si", 0.1674, 0.8346, 0.0015], ["Si", 0.0006, 0.0005, 0.0], ["Si", 0.16, 0.3255, 0.0002], ["Si", 0.3313, 0.6656, 0.9995], ["Si", 0.3341, 0.1671, 0.0016], ["Si", 0.4998, 0.5009, 0.9981], ["Si", 0.6647, 0.8321, 0.9999], ["Si", 0.4979, 0.001, 0.0002], ["Si", 0.6706, 0.3336, 0.9983], ["Si", 0.8341, 0.6677, 0.9989], ["Si", 0.8296, 0.166, 0.0002], ["C", 0.1658, 0.6657, 0.0126], ["C", 0.3335, 0.0006, 0.0141], ["C", 0.166, 0.1644, 0.014], ["C", 0.3304, 0.4973, 0.0116], ["C", 0.4984, 0.8326, 0.013], ["C", 0.5026, 0.3352, 0.0119], ["C", 0.6662, 0.6665, 0.0124], ["C", 0.8329, 0.9994, 0.0122], ["C", 0.665, 0.1664, 0.013], ["C", 0.834, 0.5007, 0.0124], ["C", 0.9993, 0.8341, 0.0131], ["C", 0.9972, 0.3311, 0.0135], ["Si", 0.1664, 0.6661, 0.0527], ["Si", 0.3336, 0.0001, 0.0533], ["Si", 0.1662, 0.1659, 0.0532], ["Si", 0.3328, 0.4995, 0.0522], ["Si", 0.4995, 0.833, 0.0527], ["Si", 0.5011, 0.3341, 0.0523], ["Si", 0.6664, 0.6663, 0.0524], ["Si", 0.8334, 0.9998, 0.0526], ["Si", 0.6664, 0.167, 0.0527], ["Si", 0.8332, 0.4999, 0.0523], ["Si", 0.9995, 0.8335, 0.0528], ["Si", 0.9992, 0.3331, 0.0528], ["C", 0.1667, 0.5, 0.066], ["C", 0.3333, 0.8333, 0.066], ["C", 0.1667, 1.0, 0.066], ["C", 0.3333, 0.3333, 0.066], ["C", 0.5, 0.6667, 0.066], ["C", 0.5, 0.1667, 0.066], ["C", 0.6667, 0.5, 0.066], ["C", 0.8333, 0.8333, 0.066], ["C", 0.6667, 1.0, 0.066], ["C", 0.8333, 0.3333, 0.066], ["C", 0.0, 0.6667, 0.066], ["C", 0.0, 0.1667, 0.066], ["Si", 0.1667, 0.5, 0.1057], ["Si", 0.3333, 0.8333, 0.1057], ["Si", 0.1667, 1.0, 0.1057], ["Si", 0.3333, 0.3333, 0.1057], ["Si", 0.5, 0.6667, 0.1057], ["Si", 0.5, 0.1667, 0.1057], ["Si", 0.6667, 0.5, 0.1057], ["Si", 0.8333, 0.8333, 0.1057], ["Si", 0.6667, 1.0, 0.1057], ["Si", 0.8333, 0.3333, 0.1057], ["Si", 0.0, 0.6667, 0.1057], ["Si", 0.0, 0.1667, 0.1057], ["C", 0.1667, 0.6667, 0.119], ["C", 0.3333, 0.0, 0.119], ["C", 0.1667, 0.1667, 0.119], ["C", 0.3333, 0.5, 0.119], ["C", 0.5, 0.8333, 0.119], ["C", 0.5, 0.3333, 0.119], ["C", 0.6667, 0.6667, 0.119], ["C", 0.8333, 0.0, 0.119], ["C", 0.6667, 0.1667, 0.119], ["C", 0.8333, 0.5, 0.119], ["C", 0.0, 0.8333, 0.119], ["C", 0.0, 0.3333, 0.119], ["Si", 0.1667, 0.6667, 0.1586], ["Si", 0.3333, 0.0, 0.1586], ["Si", 0.1667, 0.1667, 0.1586], ["Si", 0.3333, 0.5, 0.1586], ["Si", 0.5, 0.8333, 0.1586], ["Si", 0.5, 0.3333, 0.1586], ["Si", 0.6667, 0.6667, 0.1586], ["Si", 0.8333, 0.0, 0.1586], ["Si", 0.6667, 0.1667, 0.1586], ["Si", 0.8333, 0.5, 0.1586], ["Si", 0.0, 0.8333, 0.1586], ["Si", 0.0, 0.3333, 0.1586], ["C", 1.0, 0.5, 0.1717], ["C", 0.1667, 0.8333, 0.1717], ["C", 0.0, 0.0, 0.1717], ["C", 0.1667, 0.3333, 0.1717], ["C", 0.3333, 0.6667, 0.1717], ["C", 0.3333, 0.1667, 0.1717], ["C", 0.5, 0.5, 0.1717], ["C", 0.6667, 0.8333, 0.1717], ["C", 0.5, 1.0, 0.1717], ["C", 0.6667, 0.3333, 0.1717], ["C", 0.8333, 0.6667, 0.1717], ["C", 0.8333, 0.1667, 0.1717], ["Si", 1.0, 0.5, 0.2115], ["Si", 0.1667, 0.8333, 0.2115], ["Si", 0.0, 0.0, 0.2115], ["Si", 0.1667, 0.3333, 0.2115], ["Si", 0.3333, 0.6667, 0.2115], ["Si", 0.3333, 0.1667, 0.2115], ["Si", 0.5, 0.5, 0.2115], ["Si", 0.6667, 0.8333, 0.2115], ["Si", 0.5, 1.0, 0.2115], ["Si", 0.6667, 0.3333, 0.2115], ["Si", 0.8333, 0.6667, 0.2115], ["Si", 0.8333, 0.1667, 0.2115], ["C", 0.1667, 0.6667, 0.2247], ["C", 0.3333, 0.0, 0.2247], ["C", 0.1667, 0.1667, 0.2247], ["C", 0.3333, 0.5, 0.2247], ["C", 0.5, 0.8333, 0.2247], ["C", 0.5, 0.3333, 0.2247], ["C", 0.6667, 0.6667, 0.2247], ["C", 0.8333, 0.0, 0.2247], ["C", 0.6667, 0.1667, 0.2247], ["C", 0.8333, 0.5, 0.2247], ["C", 0.0, 0.8333, 0.2247], ["C", 0.0, 0.3333, 0.2247], ["H", 0.1667, 0.6667, 0.2472], ["H", 0.3333, 0.0, 0.2472], ["H", 0.1667, 0.1667, 0.2472], ["H", 0.3333, 0.5, 0.2472], ["H", 0.5, 0.8333, 0.2472], ["H", 0.5, 0.3333, 0.2472], ["H", 0.6667, 0.6667, 0.2472], ["H", 0.8333, 0.0, 0.2472], ["H", 0.6667, 0.1667, 0.2472], ["H", 0.8333, 0.5, 0.2472], ["H", 0.0, 0.8333, 0.2472], ["H", 0.0, 0.3333, 0.2472], ["O", 0.855, 0.4889, 0.9157], ["O", 0.4739, 0.6499, 0.6552], ["O", 0.1126, 0.8106, 0.7436], ["Ga", 0.551, 0.0427, 0.6849], ["Ca", 0.1785, 0.55, 0.8506], ["Ga", 0.012, 0.622, 0.7286], ["O", 0.615, 0.9658, 0.8648], ["O", 0.8481, 0.6677, 0.7834], ["Ca", 0.0709, 0.1781, 0.7328], ["O", 0.6779, 0.2327, 0.6986], ["O", 0.1707, 0.6306, 0.7086], ["O", 0.9011, 0.375, 0.837], ["Ca", 0.7772, 0.2489, 0.7429], ["Ca", 0.213, 0.4673, 0.9348], ["O", 0.2987, 0.7983, 0.8602], ["O", 0.3368, 0.6736, 0.9642], ["O", 0.5011, 0.9817, 0.6103], ["Ga", 0.5271, 0.2844, 0.7812], ["Ga", 0.3699, 0.2069, 0.8439], ["O", 0.3302, 0.1612, 0.9669], ["O", 0.3334, 0.5813, 0.8896], ["Ga", 0.2752, 0.9006, 0.8301], ["O", 0.441, 0.9848, 0.8075], ["O", 0.6529, 0.8302, 0.965], ["Ca", 0.6589, 0.623, 0.634], ["O", 0.1866, 0.8475, 0.6119], ["O", 0.8717, 0.0203, 0.9115], ["Ca", 0.0033, 0.8513, 0.6365], ["Ca", 0.9043, 0.5019, 0.7984], ["Ca", 0.1556, 0.6449, 0.6379], ["O", 0.4718, 0.4852, 0.6089], ["O", 0.0036, 0.0157, 0.6109], ["O", 0.8305, 0.6307, 0.7242], ["Ga", 0.1791, 0.0059, 0.9503], ["O", 0.1384, 0.2985, 0.9665], ["O", 0.6796, 0.3307, 0.9638], ["Ca", 0.9919, 0.8735, 0.7081], ["Ga", 0.3701, 0.02, 0.6285], ["Ca", 0.0113, 0.67, 0.9391], ["O", 0.5777, 0.4948, 0.8983], ["O", 0.5237, 0.8607, 0.9124], ["O", 0.4675, 0.1327, 0.662], ["Ca", 0.3546, 0.9454, 0.759], ["Ga", 0.7106, 0.0337, 0.9006], ["Ca", 0.7244, 0.3928, 0.8807], ["O", 0.7053, 0.9764, 0.7213], ["O", 0.4964, 0.4028, 0.7008], ["O", 0.3298, 0.1479, 0.6109], ["O", 0.5513, 0.4705, 0.7672], ["Ga", 0.6883, 0.6007, 0.6958], ["O", 0.7122, 0.4901, 0.6674], ["O", 0.6946, 0.2858, 0.7855], ["O", 0.2689, 0.3927, 0.7351], ["Ga", 0.2607, 0.8146, 0.6908], ["Ga", 0.3258, 0.4985, 0.6284], ["O", 0.1884, 0.4715, 0.805], ["O", 0.6982, 0.8108, 0.77], ["Ca", 0.9922, 0.2584, 0.8121], ["O", 0.1005, 0.8135, 0.6773], ["O", 0.8413, 0.6787, 0.9647], ["O", 0.2769, 0.2981, 0.9131], ["O", 0.6529, 0.8215, 0.6112], ["Ga", 0.8309, 0.3322, 0.9383], ["Ga", 0.3916, 0.4404, 0.8878], ["O", 0.824, 0.1642, 0.9654], ["Ca", 0.1159, 0.1011, 0.8893], ["Ga", 0.5149, 0.8279, 0.6349], ["Ga", 0.7762, 0.9496, 0.6867], ["Ca", 0.8022, 0.3384, 0.6353], ["O", 0.9914, 0.496, 0.6102], ["O", 0.9838, 0.3083, 0.9213], ["O", 0.9754, 0.071, 0.6903], ["O", 0.0112, 0.0106, 0.9639], ["O", 0.3378, 0.666, 0.6097], ["Ga", 0.8525, 0.998, 0.7778], ["Ga", 0.4249, 0.3651, 0.7369], ["O", 0.0015, 0.4913, 0.9649], ["Ga", 0.4962, 0.8423, 0.9508], ["O", 0.3632, 0.85, 0.6564], ["O", 0.4132, 0.1927, 0.7496], ["O", 0.5049, 0.5056, 0.9636], ["Ca", 0.3967, 0.4761, 0.8142], ["O", 0.1327, 0.7868, 0.8036], ["O", 0.1801, 0.3437, 0.6076], ["O", 0.6509, 0.3386, 0.6092], ["O", 0.8436, 0.182, 0.6115], ["O", 0.1982, 0.9786, 0.9136], ["O", 0.3024, 0.3329, 0.8545], ["O", 0.1687, 0.8452, 0.9671], ["O", 0.1843, 0.4416, 0.6573], ["Ca", 0.025, 0.1966, 0.638], ["O", 0.9724, 0.4778, 0.7531], ["O", 0.6537, 0.9768, 0.6635], ["O", 0.524, 0.208, 0.8603], ["O", 0.4035, 0.2704, 0.8079], ["O", 0.2226, 0.0204, 0.8496], ["Ca", 0.4915, 0.326, 0.9382], ["O", 0.7889, 0.7833, 0.6777], ["Ga", 0.579, 0.8112, 0.7397], ["Ca", 0.2146, 0.5456, 0.7604], ["Ca", 0.5521, 0.8449, 0.8074], ["Ga", 0.0286, 0.8253, 0.7778], ["O", 0.4904, 0.9942, 0.9658], ["Ca", 0.6625, 0.1522, 0.831], ["Ga", 0.7138, 0.6456, 0.7568], ["O", 0.4231, 0.7688, 0.7614], ["O", 0.5918, 0.6563, 0.7239], ["Ga", 0.4616, 0.7686, 0.8721], ["O", 0.7892, 0.0328, 0.8109], ["O", 0.6767, 0.1833, 0.9096], ["O", 0.927, 0.1864, 0.7639], ["Ca", 0.3311, 0.5355, 0.6924], ["Ca", 0.4142, 0.0119, 0.892], ["O", 0.4636, 0.6726, 0.839], ["Ga", 0.575, 0.309, 0.6802], ["Ca", 0.6808, 0.6768, 0.9359], ["O", 0.4153, 0.9389, 0.7124], ["O", 0.8514, 0.677, 0.61], ["Ga", 0.9668, 0.1562, 0.944], ["O", 0.01, 0.9803, 0.7653]]}, "definitions": "The barrier for holes is the channel's valence edge less the insulator's, and that for electrons is the insulator's conduction edge less the channel's. By our own rule, the glass's valence edge passes over one filled level for every 20 anions, which in oxides usually puts it 0.2 to 0.7 eV under the highest, and with nitrogen can put it further. Its conduction edge passes over up to as many empty levels that are spread over fewer than ten atoms.", "run_times": ["r²SCAN and HSE06 on the channel's crystal (8 atoms): 8 s on 16 vCPUs (Intel Xeon).", "melt, quench and vibrations of the glass with PET-MAD, 6 runs (117 atoms): 2,626 to 3,286 s each on 4 vCPUs (AMD EPYC).", "r²SCAN relaxation of the glass in the DFT code, 6 runs (117 atoms): 103 to 549 s each on 16 vCPUs (AMD EPYC, Intel Xeon).", "levels of the glass in the DFT code, once with HSE06 and twice with dielectric-dependent PBE0, 6 runs (117 atoms): 407 to 944 s each on 16 vCPUs (AMD EPYC, Intel Xeon).", "melt and quench of the insulator on the channel with PET-MAD, 10 runs (288 atoms): 777 to 1,536 s each on 16 vCPUs (AMD EPYC, Intel Xeon).", "r²SCAN relaxation of the stack in the DFT code, 10 runs (384 atoms): 217 to 738 s each on 16 vCPUs (AMD EPYC, Intel Xeon)."]}